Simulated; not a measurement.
{"material": "amorphous Si₆₄Ti₂₅Al₁₁ oxide", "nominal_atomic_percent": {"Al": 3.74, "O": 66.04, "Si": 21.73, "Ti": 8.49}, "how_its_cells_were_made": "The learned potential PET-MAD-S 1.6 cooled 6 melts of about 102 atoms (starting temperature 4200 to 4400 K) at 93 to 96 K/ps, with its pressure corrected to DFT's, to 45% of their starting temperature, and then to 300 K in a few ps. VASP, in r²SCAN+rVV10 without spin, then relaxed each glass's atoms and volume at 0 K. Springs kept the hot anions from pairing. So fast a quench leaves more disorder than a real glass has, and the composition may really crystallise or unmix.", "cell": "Number 1 of 6. One cell's values scatter about the glass's.", "atoms_in_the_cell": {"Al": 4, "O": 66, "Si": 22, "Ti": 8}, "structure": {"method": "A learned potential's quench, last relaxed in r²SCAN+rVV10 by our DFT code.", "cubic_cell_side_angstrom": 11.509, "positions_angstrom": {"Al": [[1.76, 10.88, 7.37], [5.4, 10.35, 2.14], [4.62, 6.5, 8.29], [0.14, 5.43, 3.64]], "O": [[10.49, 5.14, 6.8], [9.15, 3.28, 5.57], [8.4, 8.26, 11.06], [4.18, 7.81, 0.53], [4.09, 1.37, 10.11], [0.61, 0.42, 8.06], [8.98, 11.34, 1.39], [6.66, 2.97, 9.22], [10.25, 6.47, 4.53], [6.49, 6.78, 0.58], [10.18, 9.14, 9.15], [3.51, 7.47, 5.08], [2.0, 2.48, 8.61], [1.8, 7.26, 11.17], [8.9, 2.51, 10.88], [5.74, 0.67, 7.79], [0.02, 4.04, 4.65], [2.11, 3.88, 1.19], [5.03, 9.74, 6.1], [3.71, 8.13, 8.29], [0.58, 4.99, 10.91], [7.69, 10.64, 10.56], [5.03, 6.32, 9.95], [6.52, 0.07, 2.78], [6.59, 1.42, 11.26], [4.39, 2.53, 0.91], [10.96, 8.38, 2.59], [5.83, 6.25, 7.1], [5.49, 9.85, 9.33], [1.53, 9.06, 4.27], [11.43, 2.68, 6.88], [8.88, 9.08, 4.6], [10.4, 7.84, 6.91], [11.33, 5.09, 1.99], [8.02, 0.88, 8.95], [2.13, 9.23, 1.38], [4.62, 9.38, 3.26], [8.33, 7.57, 2.14], [10.67, 7.15, 10.87], [2.64, 11.43, 5.93], [11.03, 2.48, 9.41], [10.78, 0.59, 11.18], [4.96, 11.36, 0.73], [10.6, 9.6, 0.18], [7.14, 2.39, 4.05], [6.39, 7.39, 4.77], [3.35, 10.76, 8.16], [6.78, 2.8, 6.61], [0.72, 6.71, 8.86], [6.98, 4.83, 5.04], [4.42, 5.19, 0.8], [3.4, 3.83, 10.35], [8.31, 6.6, 6.35], [11.22, 2.91, 0.58], [6.7, 9.43, 1.24], [3.1, 5.78, 7.79], [7.86, 0.14, 5.13], [10.26, 10.4, 6.77], [1.21, 7.04, 6.05], [1.51, 6.48, 3.55], [5.26, 0.75, 4.99], [7.63, 9.87, 7.42], [0.03, 11.07, 2.13], [3.02, 9.51, 10.43], [4.43, 2.9, 7.98], [1.0, 9.28, 7.65]], "Si": [[10.67, 3.74, 5.95], [0.55, 4.26, 0.85], [6.68, 0.84, 4.21], [2.76, 8.46, 0.12], [3.44, 2.65, 9.25], [9.94, 8.56, 10.65], [5.95, 2.32, 7.87], [7.64, 1.99, 10.04], [5.0, 6.49, 0.02], [10.87, 9.17, 7.68], [6.82, 6.24, 5.85], [10.5, 2.15, 10.88], [1.93, 7.51, 4.68], [9.9, 6.5, 6.2], [10.51, 11.06, 0.87], [0.57, 6.51, 10.45], [4.9, 1.3, 0.01], [3.55, 3.88, 0.46], [7.55, 3.35, 5.3], [3.92, 9.56, 9.08], [7.47, 8.0, 0.84], [0.5, 2.0, 8.22]], "Ti": [[7.37, 11.2, 0.62], [8.65, 10.27, 5.96], [0.86, 9.5, 2.63], [4.94, 8.49, 4.77], [6.93, 10.85, 8.73], [2.01, 7.14, 7.68], [9.49, 7.88, 3.45], [4.37, 11.39, 6.35]]}}, "density": {"method": "The volume that VASP's r²SCAN+rVV10 gave after the learned potential's quench.", "known_error": "It was 4% from the measured density (root mean square) in 45 oxide glasses and dense films.", "g_per_cm3": 2.36}, "thermal_conductivity": {"method": "Calculated by the harmonic theory of Allen and Feldman, in r²SCAN+rVV10 without spin, by our plane-wave PAW DFT code. That relaxed the cell's atoms again at its volume, to 0.003 eV/Å, and found its force constants by perturbation theory, at 500 eV and Γ. They were interpolated to 4×4×4 wavevectors, with the long-ranged forces of the Born charges. A mode's diffusivity sums its couplings to the others by the heat flux, and we gave that sum's delta function a Gaussian's standard deviation of 1.4 meV, which is four spacings of the lower half of the modes. The modes have Bose–Einstein statistics, and the structure is frozen at every temperature. Anharmonicity, the long free paths of sound waves, any electrons' heat and a film's interfaces are left out.", "known_error": "It usually reads low, and it failed its check on films. For about 55 bulk oxide glasses at room temperature, it gave a median 0.8 of the measured value, and 0.65 to 1.1 for eight in ten. About a quarter of those were measured as diffusivities, which we multiplied by our own heat capacities. For 19 oxide and nitride films the median was 0.8 too, but that range was 0.5 to 1.6, and it predicted the changes between one laboratory's films no better than assuming none. In–Zn and In–Ga–Zn oxides read 0.45 to 0.75, and no oxide of Hf or Zr could be checked. Other temperatures are nearly unchecked, and the cold values can be much lower still, as Si₃N₄'s was at 100 K.", "at_300_k_w_per_m_k": 0.846, "along_x_y_and_z_at_300_k_w_per_m_k": [1.04, 0.741, 0.762], "by_temperature_w_per_m_k": {"100 K": 0.447, "150 K": 0.605, "200 K": 0.712, "250 K": 0.789, "300 K": 0.846, "400 K": 0.925, "500 K": 0.975, "600 K": 1.01}}, "dielectric_response": {"method": "Perturbation theory in r²SCAN+rVV10 by our DFT code, on a shifted 2×2×2 mesh, with the ions' part from the harmonic modes at Γ. One soft mode can dominate that part in a cell.", "known_error": "These weren't themselves checked against measurements. In 356 oxide cells both constants were a median 2% above those of a method in VASP, whose static constant erred by about 25% against measured oxides. That one was 1.6 to 1.8 times too high for five of nine films with much La or Zr, and only 0.4 to 0.6 of the four highest measured constants, those of Nb₂O₅, SrTa₂O₆, LaLuO₃ and a bismuth borate.", "electronic_dielectric_constant": 2.49, "static_dielectric_constant": 5.13, "mean_born_charges_e": {"Al": 2.69, "O": -1.75, "Si": 3.35, "Ti": 3.86}}, "run_times": ["r²SCAN+rVV10 relaxation, perturbation theory with a field and Allen–Feldman sums in our DFT code (100 atoms): 482 s on 16 vCPUs (AMD EPYC)."]}